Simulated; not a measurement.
{"formula": "SnGeSi2", "space_group": "I-42d", "property": "electronic permittivity and Born charges", "method": {"name": "HSE06 perturbation theory, with the ions held, on the structure from r²SCAN", "program": "dft", "known_error": "In our tests of HSE06 on 19 crystals without moments, the electronic permittivity was typically 2% from the measured one, and at worst 35% too low."}, "notes": ["The indices and the reflectance, at normal incidence, hold well below the gap and above the vibrations, and the polarisability is by Clausius and Mossotti's relation. A single permittivity is a mean over directions, and the single index and the reflectance follow from the mean electronic permittivity. The principal indices are listed lowest first, and the birefringence is their spread.", "Tensors have x along a and y in the plane of a and b, and a Born tensor is that of the atom at its site's listed position, with a row for each direction of the field.", "The structure's stability wasn't tested in HSE06.", "The values leave out spin–orbit coupling."], "caution": "Some of these results are doubtful; see the notes after them.", "structure": {"cell": {"a": 5.788, "c": 11.509}, "sites": [["Sn", "4a", 0, 0, 0], ["Ge", "4b", 0, 0, 0.5], ["Si", "8d", 0.2765, 0.25, 0.125]], "relaxed_in": "r²SCAN", "starting_structure": "a calculated one from the Alexandria database"}, "values": {"electronic_permittivity": 13.4, "refractive_index": 3.66, "principal_refractive_indices": [3.65, 3.665, 3.665], "birefringence": 0.016, "reflectance_below_the_gap": 0.326, "electronic_polarisability_Å3_per_formula_unit": 18.5, "electronic_permittivity_tensor": [[13.4, 0, 0], [0, 13.4, 0], [0, 0, 13.3]], "born_charges_e": [{"site": "Sn", "mean": 0.75, "tensor": [[0.72, -0.12, 0], [0.12, 0.72, 0], [0, 0, 0.8]]}, {"site": "Ge", "mean": 0.1, "tensor": [[0.11, 0.11, 0], [-0.11, 0.11, 0], [0, 0, 0.08]]}, {"site": "Si", "mean": -0.43, "tensor": [[-0.42, 0, 0], [0, -0.41, -0.09], [0, -0.1, -0.44]]}]}, "ground_state": {"method": "r²SCAN", "program": "dft", "energy_above_hull_meV_per_atom": 99, "magnetic_order": "none"}, "notes_on_the_results": {"notes": ["Where the gap without exact exchange is narrow or closed, as it is here, HSE06's electronic permittivity can be far off.", "The remaining notes are on the crystal's structure and ground state.", "At its size, the gap in r²SCAN is typically 20 to 40% too narrow, by our tests, and can be under half the real one."]}, "run_times": {"this_property": ["HSE06 single point (8 atoms, 75 k-points): 20 s on 16 vCPUs (AMD EPYC).", "HSE06 DFPT permittivity and Born charges with their ground state (8 atoms, 75 k-points, 1,440-point non-uniform k-mesh for the field's response in a reduced basis, 2×2×2 k-mesh for the exact exchange in that response): 29 min on 32 vCPUs (Intel Xeon).", "Together these used 15 vCPU-hours."]}}